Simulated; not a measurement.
{"material": "amorphous Fe₇₇B₁₄Ni₉", "nominal_atomic_percent": {"B": 14.0, "Fe": 77.0, "Ni": 9.0}, "how_its_cells_were_made": "The learned potential PET-OMat-S 1.0 cooled 4 melts of about 100 atoms (starting temperature 2600 to 2800 K) at 70 to 78 K/ps, with its pressure corrected to DFT's, to 45% of their starting temperature, and then to 300 K in a few ps. VASP, in r²SCAN at one k-point, with collinear spin from a ferromagnetic start, then relaxed each glass's atoms and volume at 0 K. So fast a quench leaves more disorder than a real glass has, and the composition may really crystallise or unmix.", "cell": "Number 2 of 4. One cell's values scatter about the glass's.", "atoms_in_the_cell": {"B": 14, "Fe": 77, "Ni": 9}, "structure": {"method": "A learned potential's quench, relaxed in r²SCAN by VASP.", "cubic_cell_side_angstrom": 10.317, "positions_angstrom": {"B": [[9.0, 5.56, 5.11], [0.58, 8.71, 3.1], [9.89, 2.8, 4.1], [6.77, 1.2, 0.29], [2.67, 5.38, 3.95], [8.1, 0.16, 4.11], [4.67, 1.47, 6.06], [6.43, 6.35, 6.89], [8.5, 3.57, 7.92], [4.85, 8.95, 4.05], [7.41, 5.0, 1.51], [2.23, 0.19, 5.39], [8.79, 0.44, 7.52], [3.04, 5.14, 0.97]], "Fe": [[8.96, 9.08, 2.48], [9.09, 8.34, 0.07], [7.33, 9.92, 8.95], [5.25, 5.47, 1.13], [9.35, 5.82, 1.14], [5.09, 10.32, 0.05], [0.17, 1.83, 0.37], [5.41, 3.08, 4.93], [3.8, 1.67, 9.42], [7.54, 9.77, 6.19], [9.92, 0.01, 9.18], [3.01, 3.69, 5.35], [3.1, 8.99, 0.81], [7.99, 7.36, 5.74], [6.58, 4.13, 7.22], [10.07, 2.13, 7.67], [7.64, 4.74, 9.63], [1.51, 2.52, 3.1], [9.39, 1.3, 2.77], [8.27, 1.9, 9.18], [7.76, 2.94, 1.07], [2.11, 3.18, 0.67], [8.45, 5.53, 7.23], [1.1, 8.53, 9.62], [7.18, 1.85, 6.87], [1.92, 8.48, 6.01], [1.29, 5.16, 2.21], [0.65, 4.64, 4.52], [10.04, 3.5, 1.91], [4.7, 5.31, 6.1], [4.08, 9.65, 5.87], [0.59, 4.61, 7.26], [3.28, 9.23, 8.5], [2.83, 1.05, 1.59], [0.03, 6.81, 6.09], [6.04, 2.81, 9.3], [4.77, 0.03, 2.63], [3.36, 6.8, 9.94], [0.72, 9.98, 1.36], [9.65, 8.98, 4.89], [5.95, 0.52, 4.76], [6.83, 9.19, 1.16], [5.44, 5.7, 8.69], [9.8, 6.42, 9.06], [7.7, 2.39, 4.23], [3.55, 3.85, 2.61], [2.72, 9.17, 3.32], [6.27, 3.83, 2.79], [5.04, 2.29, 1.25], [0.87, 0.32, 3.96], [9.38, 8.54, 7.61], [7.06, 6.53, 2.93], [4.01, 4.07, 9.86], [9.44, 6.88, 3.52], [1.13, 2.25, 5.62], [5.89, 8.54, 7.38], [4.45, 3.07, 7.38], [1.47, 5.31, 9.88], [6.94, 0.96, 2.46], [6.95, 5.14, 5.04], [4.86, 5.53, 3.71], [3.03, 5.03, 7.92], [0.76, 10.27, 7.01], [9.06, 3.6, 5.86], [3.95, 7.28, 7.25], [1.37, 7.07, 3.96], [9.89, 3.88, 9.59], [1.93, 2.98, 8.52], [7.17, 6.88, 0.49], [9.3, 1.08, 5.52], [3.45, 1.47, 4.22], [5.76, 7.47, 5.19], [8.62, 0.4, 0.74], [2.86, 1.18, 7.1], [5.05, 7.91, 2.12], [6.93, 8.86, 3.7], [1.62, 7.04, 7.98]], "Ni": [[3.13, 6.63, 2.26], [2.27, 5.92, 5.89], [5.29, 0.55, 7.76], [1.84, 0.56, 9.5], [8.61, 4.53, 3.35], [3.61, 7.36, 4.6], [0.81, 7.5, 1.51], [7.5, 7.28, 8.52], [5.33, 8.03, 9.72]]}}, "density": {"method": "The volume that VASP's r²SCAN gave after the learned potential's quench.", "known_error": "Against 31 measured amorphous metals it was 3% high on average, and its root-mean-square error in a change was 9%.", "g_per_cm3": 7.53}}